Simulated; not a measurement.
{"formula": "Ra2CuWO6", "space_group": "I4/mmm", "property": "refractive index and optical absorption", "method": {"name": "r²SCAN by independent particles, moved to HSE06's gap, without excitons, local fields, phonons or spin–orbit coupling", "program": "dft", "known_error": "We have no test on magnets, and in our tests on 54 other crystals with direct gaps over 1.2 eV, it missed the refractive index measured below the gap by 3% on average."}, "notes": ["The onsets share the error of HSE06's gap. In our tests on nine magnetic oxides of copper, HSE06's gap was always wider than the measured one, by 1.4 eV on average.", "The remaining notes are on the crystal's structure and ground state.", "Nearly all the compounds of Ra from which the hull is built are copies of like elements' compounds, so a missing competing phase is likelier than usual.", "r²SCAN can choose the wrong magnetic order, or give one to a crystal that really has none."], "caution": "Some of these results are doubtful; see the notes after them.", "values": {"refractive_index_at_long_wavelengths": 2.19, "electronic_permittivity": 4.8, "refractive_index_at_589_nm": 2.28, "refractive_index_at_589_nm_by_polarisation": {"across c": 2.37, "along c": 2.1}, "birefringence_at_long_wavelengths": 0.2, "birefringence_at_589_nm": 0.274, "abbe_number": 16, "onset_of_direct_absorption_at_1_per_μm_eV": 3.5, "onset_above_band_gap_eV": 0.11, "onset_of_direct_absorption_at_10_per_μm_eV": 3.54, "direct_absorption_at_589_nm_per_μm": 0, "efficiency_of_an_ideal_solar_cell_0.5_μm_thick_by_direct_absorption_percent": 1.2}, "structure": {"cell": {"a": 5.584, "c": 9.117}, "sites": [["Ra", "4d", 0, 0.5, 0.25], ["Cu", "2a", 0, 0, 0], ["W", "2b", 0, 0, 0.5], ["O", "4e", 0, 0, 0.2905], ["O", "8h", 0.2538, 0.2538, 0]], "relaxed_in": "r²SCAN", "starting_structure": "a guess, made by putting other elements into another crystal's structure, with its cell estimated from like compounds, by learned potentials and a fit to DFT's volumes"}, "ground_state": {"method": "r²SCAN", "program": "dft", "energy_above_hull_meV_per_atom": 29, "magnetic_order": "antiferromagnetic"}, "notes_on_the_results": {"notes": ["Every transition is moved up by 1.95 eV, which makes the least direct gap 3.50 eV, as in HSE06. The band gap in HSE06 is 3.39 eV, and without phonons nothing is absorbed between the two.", "The transition across r²SCAN's least direct gap is weak: its Kane energy 2|p|²/m is 0.01 eV, as a mean over polarisations (0.02 across c and 0.00 along c). The first transition at that point whose mean Kane energy is 1 eV or more lies 2.92 eV higher. But absorption is strong just above that gap, so the transition across the least direct gap doesn't describe the edge.", "The polarisations' onsets lie close together: their spread, from where one reaches 1 per μm to where all do, is 0.04 eV.", "Up to 11 eV, the mean ε₂, smoothed by 0.1 eV, has peaks of 5.7 at 3.8 eV and 8.6 at 6.8 eV.", "The shift exceeds the gap that it corrects, so the strength of the absorption near the edge is uncertain. Where that absorption is strong, the index is uncertain too, even at long wavelengths. In a magnet one shift for all transitions is crude, and those within an ion's own shell, which colour many such crystals, are missing. If p, d or f levels of W form a band edge, spin–orbit coupling mixes them, which can brighten a weak or forbidden transition, though not one that parity forbids.", "The order of its spins splits polarisations that the given structure makes alike, so the spread of the onsets is unsure, and the birefringence may owe something to that order.", "The remaining notes are on the crystal's structure and ground state.", "Without a U, the gap in r²SCAN of a compound with moments on an open d shell can be several times too narrow."]}, "run_times": {"this_property": ["HSE06 single point with band energies (20 atoms, 24 k-points, bands at 8 k-points, spin-polarised): 36 s on 32 vCPUs (AMD EPYC).", "r²SCAN single point with independent-particle optics, 2 runs (20 atoms, 128 k-points, spin-polarised): 48 s (1 k-point for the optics, 59 empty bands) and 21 min (91 empty bands, k·p interpolation between the k-points) on 16 vCPUs (Intel Xeon).", "Together these used 6.2 vCPU-hours."]}}